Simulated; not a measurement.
{"formula": "SrPd2Ge2", "space_group": "I4/mmm", "property": "optical response and colour of a metal", "method": {"name": "r²SCAN", "program": "dft", "known_error": "In our tests on 21 metals, its reflectance near 633 nm missed the measured one by 4 percentage points in the median, but by 19 to 28 in copper, TiN and AuAl₂, and in an earlier test by 38 in VN."}, "notes": ["The spectrum is that of independent particles, without local fields or spin–orbit coupling. The free electrons' damping isn't calculated, but taken as 0.1 eV. The transitions between bands are smeared by 0.1 eV, and their lifetimes, which would smooth peaks and dips, are left out.", "A reflectance is a flat surface's at normal incidence, and the colour is that of its mirror reflection in daylight. They and ε are means over polarisations. The film is free-standing and has that mean ε, and the sunlight is AM1.5G. The sphere is far smaller than the wavelength, and a value for a range is a mean over photon energy. The dip is the lowest clear local minimum from 390 to 750 nm, and its place is only rough.", "The lowest plasmon is taken as the first energy at which ε₁ rises through zero with an ε₂ under 2, or under 5 if that zero is sharp. The strongest peak of energy loss can lie far higher. Over 8 eV ε₁ often grazes zero, so the plasmon can be many eV wide, and another zero could have counted. Its energy hasn't been tested against measurement."], "structure": {"cell": {"a": 4.41, "c": 10.235}, "sites": [["Sr", "2a", 0, 0, 0], ["Pd", "4d", 0, 0.5, 0.25], ["Ge", "4e", 0, 0, 0.3701]], "relaxed_in": "r²SCAN", "starting_structure": "a calculated one from the Materials Project"}, "values": {"unscreened_plasma_energy_of_free_electrons_eV": 5.45, "least_unscreened_plasma_energy_over_polarisations_eV": 5.36, "polarisation_of_plasmon_and_onset": "none, as they are those of the mean ε", "lowest_plasmon_eV": 14.12, "interband_onset_eV": null, "reflectance_percent": {"450 nm": 34, "550 nm": 49, "633 nm": 55, "650 nm": 53}, "permittivity_at_633_nm": {"ε1": -4.3, "ε2": 11}, "dip_in_reflectance": {"wavelength_nm": 480, "reflectance_percent": 32}, "interband_ε2": {"0.5 eV": 51, "0.75 eV": 23, "1 eV": 15, "1.25 eV": 12, "1.5 eV": 10, "2 eV": 10, "3 eV": 9.8, "5 eV": 5.6}, "plasmonic_quality_−ε1/ε2_at_633_nm": 0.4, "colour_CIELAB": {"L*": 75, "a*": 5, "b*": 17, "C*": 18}, "sunlight_absorbed_by_an_opaque_piece_percent": 40, "daylight_through_a_10_nm_film_percent": 50, "width_of_hyperbolic_range_eV": 0.0, "absorption_of_a_small_sphere_in_water_um2_per_um3": {"400 to 700 nm": 28, "700 to 1350 nm": 8.5}, "mean_interband_ε2_from_800_to_2500_nm": 19}, "ground_state": {"method": "r²SCAN", "program": "dft", "energy_above_hull_meV_per_atom": 0, "magnetic_order": "none"}, "notes_on_the_results": {"notes": ["The free electrons' plasma energy is 5.45 eV (5.4 across c and 5.6 along c). The mean ε₁ first rises through zero at 2.45 eV, but with an ε₂ of 5.4 that is too damped to count as a plasmon. The lowest zero that is sharp, or has little loss, is the plasmon at 14.12 eV.", "Up to 8 eV, the mean ε₂ of the transitions between bands has local peaks of 9.8 at 3.0 eV and 6.3 at 5.8 eV. It is already over 1 at 0.3 eV, the lowest energy that is looked at, so no onset is given. A clear window, in which it stays under 1 just above the plasmon, is looked for only where the plasmon lies under 5 eV.", "At 633 nm, by axis, ε is −1.6 + 12i across c and −9.7 + 8.8i along c. Depending on the polarisation, it reflects 48% across c and 69% along c, a contrast of 21 points.", "Between 0.5 and 5 eV, a small sphere of it in water absorbs with its most prominent peak at 2.41 eV, where its cross-section for each volume is 40 μm² per μm³ and ε is −3.8 + 3.9i for the polarisation that absorbs most. By 5 eV that cross-section has risen further, to 56. The sphere's plasmon needs ε₁ near −3.5 and a small ε₂.", "From 6.03 eV to 6.98 eV, ε₁ is negative for one polarisation and positive for another, and that is the widest of several such stretches. But to count as hyperbolic it has to be larger in size than ε₂ in both, and no such range is 0.05 eV wide. Within that stretch it comes nearest at 6.84 eV, where ε is −0.68 + 4.4i across c and 0.60 + 5.0i along c."]}, "run_times": {"this_property": ["r²SCAN single point with independent-particle optics (5 atoms, 600 k-points, 45 empty bands): 3.9 min on 4 vCPUs (AMD EPYC)."]}}